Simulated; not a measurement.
{"formula": "Sc6Rh2Zn", "space_group": "Immm", "property": "relaxed structure and formation energy", "method": {"name": "r²SCAN", "program": "dft", "known_error": "On alloys and other crystals with few anions or none in our tests, it missed measured formation enthalpies by 0.05 eV per atom and volumes by 1.5% on average. Its competing phases and elements may have used any of our builds. Put on one zero, their energies agreed within 0.13 meV per atom in nine of ten, but about one magnetic run in fifty ended in another state."}, "notes": ["A learned potential took the relaxation's first steps, and DFT finished it. No distortion of lower symmetry was looked for, except any that an order of spins or orbitals brings, so the crystal may be unstable against one.", "The hull is built from a list of measured and predicted phases of these elements, in the same method. Most of those were relaxed by a learned potential and then loosely by DFT, which in a few left the potential's cell as it was.", "In our tests the cohesive energies of 22 transition metals missed by 0.4 eV per atom on average, and a compound carries its elements' errors in proportion.", "The states at the Fermi level are averaged over about 0.1 eV.", "A label such as Sc1 counts that element's sites, in the structure's order.", "The formation energy is relative to hcp Sc (ferromagnetic in r²SCAN, unlike the real metal; the moments lower that metal by about 40 meV per Sc atom), fcc Rh and hcp Zn.", "Our list of phases has no other structure of this formula, so none was compared."], "values": {"formation_energy_eV_per_atom": -0.555, "energy_above_hull_meV_per_atom": 34, "cohesive_energy_eV_per_atom": 4.61, "band_gap_eV": 0.0, "states_at_fermi_level_per_eV_per_atom": 0.97, "unenhanced_sommerfeld_coefficient_mJ_per_K2_per_mol_of_atoms": 2.29, "density_g_per_cm3": 4.89, "volume_Å3_per_atom": 20.4, "magnetic_order": "none", "dimensions_of_bonding": 3, "is_polar": false, "nearest_neighbours_Å": {"Sc–Rh": 2.54, "Sc–Zn": 2.88}, "neighbours": {"Sc1": "3 Rh (1 at 2.54 and 2 at 2.82 Å), 1 Zn at 3.08 Å and 10 Sc at 3.23 to 3.53 Å", "Sc2": "2 Rh at 2.60 and 2.92 Å, 2 Zn at 2.88 and 3.02 Å and 9 Sc at 3.23 to 3.43 Å", "Sc3": "3 Rh (1 at 2.80 and 2 at 2.81 Å), 2 Zn at 2.91 and 3.40 Å and 9 Sc at 3.15 to 3.53 Å", "Rh1": "8 Sc (2 at 2.60, 2 at 2.80 and 4 at 2.82 Å), 1 Zn at 2.92 Å and 1 Rh at 2.93 Å", "Rh2": "8 Sc (2 at 2.54, 4 at 2.81 and 2 at 2.92 Å) and 1 Rh at 2.63 Å", "Zn1": "8 Sc (4 at 2.88 and 4 at 2.91 Å) and 2 Rh at 2.92 Å", "Zn2": "12 Sc (4 at 3.02, 4 at 3.08 and 4 at 3.40 Å) [icosahedron]"}, "lowest_mixture_of_other_formulas": [{"formula": "Sc11Rh4", "space_group": "Fm-3m", "share_of_atoms": 0.476, "formation_energy_eV_per_atom": -0.601, "structure_is_by_analogy": true}, {"formula": "Sc2Zn", "space_group": "Pnma", "share_of_atoms": 0.333, "formation_energy_eV_per_atom": -0.295, "structure_is_from": "OQMD"}, {"formula": "ScRh", "space_group": "Pm-3m", "share_of_atoms": 0.191, "formation_energy_eV_per_atom": -1.075, "structure_is_from": "the Materials Project"}], "energy_above_that_mixture_meV_per_atom": 34}, "structure": {"cell": {"a": 8.777, "b": 8.732, "c": 9.583}, "sites": [["Sc", "8l", 0, 0.2016, 0.1711], ["Sc", "8m", 0.3044, 0, 0.2407], ["Sc", "8n", 0.3203, 0.2806, 0], ["Rh", "4e", 0.1667, 0, 0], ["Rh", "4i", 0, 0, 0.3625], ["Zn", "2b", 0, 0.5, 0.5], ["Zn", "2d", 0.5, 0, 0.5]], "relaxed_in": "r²SCAN", "before_relaxation": {"source": "a calculated one from the Alexandria database", "space_group": "Immm", "cell": {"a": 8.745, "b": 8.767, "c": 9.645}, "sites": [["Sc", "8l", 0, 0.2043, 0.1713], ["Sc", "8m", 0.3039, 0, 0.2414], ["Sc", "8n", 0.3194, 0.2804, 0], ["Rh", "4e", 0.1665, 0, 0], ["Rh", "4i", 0, 0, 0.3617], ["Zn", "2b", 0, 0.5, 0.5], ["Zn", "2d", 0.5, 0, 0.5]]}}, "notes_on_the_results": {"notes": ["No lower state came from starting with parallel or opposed spins."]}, "run_times": {"relaxation_and_ground_state": ["The learned potential PET-MAD, first guess at the structure, which DFT may not use (18 atoms): 11 s on 4 vCPUs (AMD EPYC).", "r²SCAN single point, 2 runs (18 atoms): 22 s (5×5×5 k-mesh, light settings) and 36 s (3×3×3 k-mesh, spin-polarised) on 4 vCPUs (AMD EPYC).", "r²SCAN single point, 18 runs (18 atoms): from 13 s to 65 s (both of those: 5×5×5 k-mesh, spin-polarised, light settings) on 16 vCPUs, summing to 8.7 min.", "r²SCAN relaxation (18 atoms, 108 k-points, 5 steps): 18 s on 16 vCPUs (Intel Xeon).", "r²SCAN single point with band energies (18 atoms, 5×5×5 k-mesh, bands at 102 k-points): 18 s on 16 vCPUs (AMD EPYC).", "Together these used 2.5 vCPU-hours."]}}